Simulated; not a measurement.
{"formula": "RbAuSeS2", "space_group": "C2/c", "property": "refractive index and optical absorption", "method": {"name": "r²SCAN+rVV10 by independent particles, moved to HSE06's gap, without excitons, local fields, phonons or spin–orbit coupling", "program": "dft", "known_error": "In our tests on 54 crystals with direct gaps over 1.2 eV, it missed the refractive index measured below the gap by 3% on average, while Abbe numbers were about a quarter too high, and absorption near the edge was often only half the measured."}, "notes": ["Local fields, which are strong in a molecule or a molecular ion, would lower the index most along its bonds, and can halve the birefringence. If p, d or f levels of Au form a band edge, spin–orbit coupling mixes them, which can brighten a weak or forbidden transition, though not one that parity forbids, and can shrink the spread between polarisations.", "The onsets share the error of HSE06's gap. In our tests on 150 semiconductors to which it gave 1 to 4 eV, HSE06 missed the measured gap by 0.3 eV on average, and was up to about 1 eV too narrow in ionic ones.", "Coordinates of k are in the reciprocal axes of the conventional cell.", "The remaining notes are on the crystal's structure and ground state.", "The gap in r²SCAN+rVV10 is typically 20 to 30% too narrow, by our tests."], "values": {"refractive_index_at_long_wavelengths": 2.41, "electronic_permittivity": 5.82, "refractive_index_at_589_nm": 2.64, "refractive_index_at_589_nm_by_polarisation": {"at 18° from c": 2.41, "along b": 2.49, "at 35° from a": 2.99}, "birefringence_at_long_wavelengths": 0.408, "birefringence_at_589_nm": 0.575, "abbe_number": null, "onset_of_direct_absorption_at_1_per_μm_eV": 2.61, "onset_above_band_gap_eV": 0.27, "onset_of_direct_absorption_at_10_per_μm_eV": 2.78, "direct_absorption_at_589_nm_per_μm": 0, "efficiency_of_an_ideal_solar_cell_0.5_μm_thick_by_direct_absorption_percent": 9.3}, "structure": {"cell": {"a": 6.395, "b": 12.402, "c": 7.223, "beta": 106.45}, "sites": [["Rb", "4e", 0, 0.144, 0.25], ["Au", "4e", 0, 0.4225, 0.25], ["Se", "4e", 0, 0.8006, 0.25], ["S", "8f", 0.2431, 0.4121, 0.07]], "relaxed_in": "r²SCAN+rVV10", "starting_structure": "a calculated one, made by putting other elements into a structure from the Materials Project or the Crystallography Open Database and relaxing it with the learned potential PET-OMat"}, "ground_state": {"method": "r²SCAN+rVV10", "program": "dft", "energy_above_hull_meV_per_atom": 32, "magnetic_order": "none"}, "notes_on_the_results": {"notes": ["Every transition is moved up by 0.65 eV, which makes the least direct gap 2.55 eV, as in HSE06. The band gap in HSE06 is 2.34 eV, and without phonons nothing is absorbed between the two.", "The transition across r²SCAN+rVV10's least direct gap, at a point near k = (0.37, 1, −0.38), is weak: its Kane energy 2|p|²/m is 0.39 eV, as a mean over polarisations. The first transition at that point whose mean Kane energy is 1 eV or more lies 0.99 eV higher.", "Some polarisation reaches 1 per μm at 2.55 eV, and at 2.70 eV all of them do, a spread of 0.15 eV. The first polarisation lies along b and the last at 35° from c, 90° apart.", "Up to 10 eV, the mean ε₂, smoothed by 0.1 eV, has peaks of 8.3 at 4.0 eV, 5.8 at 4.7 eV, 6.3 at 6.9 eV and 5.5 at 8.6 eV.", "The mean index rises by 0.3114 from 656 to 486 nm, for an Abbe number of 5.3, which doesn't count, since the crystal absorbs at or near those wavelengths.", "Sunlight (AM1.5G) offers 8.4 mA/cm² above the band gap of 2.34 eV, of which a film 500 nm thick on a mirror, with no reflection at its front, absorbs 5.0 by direct transitions. With only the radiative loss of a perfect absorber with that gap, a film's efficiency would be 9.3%."]}, "run_times": {"this_property": ["HSE06 single point with band energies (10 atoms, 36 k-points, bands at 7 k-points): 18 s on 16 vCPUs (Intel Xeon).", "r²SCAN+rVV10 single point with independent-particle optics (10 atoms, 80 k-points, 106 bands, k·p interpolation between the k-points): 36 s on 4 vCPUs (AMD EPYC).", "r²SCAN+rVV10 single point with independent-particle optics (10 atoms, 80 k-points, 1 k-point for the optics, 19 empty bands): 22 s on 4 vCPUs (AMD EPYC).", "Together these used 8.7 vCPU-minutes."]}}